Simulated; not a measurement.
{"formula": "SrSn(PO4)2", "space_group": "P-3", "property": "effective masses", "method": {"name": "r²SCAN without spin–orbit coupling or phonons, as the bare bands' conductivity masses, averaged over each edge's carriers at 300 K", "program": "The DFT code and BoltzTraP2 26.3.1", "known_error": "In our tests against HSE06 with spin–orbit coupling, r²SCAN's mean masses were 8% off for the electrons of 12 semiconductors and 13% off for the holes of nine, which were mostly too light."}, "notes": ["A carrier's mass is the harmonic mean over directions.", "The distance to the next band is the least at one k-point, among the states within 0.1 eV of the edge.", "The remaining notes are on the crystal's structure and ground state.", "The gap in r²SCAN is typically 20 to 30% too narrow, by our tests."], "caution": "The crystal's structure or ground state is in some doubt; see the notes after the results.", "structure": {"cell": {"a": 4.87, "c": 7.466}, "sites": [["Sr", "1a", 0, 0, 0], ["Sn", "1b", 0, 0, 0.5], ["P", "2d", "1/3", "2/3", 0.2594], ["O", "2d", "1/3", "2/3", 0.0576], ["O", "6g", 0.0574, 0.3475, 0.3277]], "relaxed_in": "r²SCAN", "starting_structure": "a calculated one from the Alexandria database"}, "values": {"electron_mass_mₑ": 0.64, "electron_masses_by_direction_mₑ": {"in the ab plane": 0.65, "along c": 0.62}, "electron_density_of_states_mass_mₑ": 0.62, "effective_density_of_conduction_states_at_300_K_per_cm3": 1.2e+19, "conduction_bottom_at": "Γ", "distance_to_the_next_conduction_band_eV": 3.28, "hole_mass_mₑ": 2.7, "hole_masses_by_direction_mₑ": {"in the ab plane": 3.1, "along c": 2.1}, "hole_density_of_states_mass_mₑ": 5.0, "effective_density_of_valence_states_at_300_K_per_cm3": 2.8e+20, "valence_top_at": "A", "distance_to_the_next_valence_band_eV": 0.0}, "ground_state": {"method": "r²SCAN", "program": "dft", "energy_above_hull_meV_per_atom": 27, "magnetic_order": "none"}, "notes_on_the_results": {"notes": ["Two bands meet at the valence top, to within 5 meV.", "The remaining notes are on the crystal's structure and ground state.", "The crystal lies 27 meV per atom above another structure of this formula, a measured one (COD 7001617) in space group C2/c."]}, "run_times": {"this_property": ["r²SCAN single point with band energies (12 atoms, 75 k-points, bands at 68 k-points): 9 s on 4 vCPUs (AMD EPYC).", "r²SCAN single point with band energies, 4 runs (12 atoms, 75 k-points): from 6 s (bands at 294 k-points) to 9 s (bands at 320 k-points) on 16 vCPUs (AMD EPYC), summing to 33 s.", "BoltzTraP2, band interpolation and Boltzmann transport (12 atoms, 5 bands, 565 irreducible k-points): 8 s on 4 vCPUs (AMD EPYC).", "Together these used 9.9 vCPU-minutes."]}}